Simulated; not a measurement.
{"fragment": "SiH2Cl", "formula": "SiH2Cl", "face": "NbSi₂(10-12)", "about": "Part of a network of reactions for the thermal atomic layer deposition of NbSi2 on itself. The slab was cut from the crystal at rev-vdW-DF2's lattice (a = 4.810, c = 6.607 Å), and is 7.6 Å thick, with its lowest 52% of atoms held and Si outermost. In rev-vdW-DF2 it had the lowest surface energy, by only 1 to 3%, of 24 endings of 6 low-index faces that aren't polar, each in its smallest cell, at chemical potentials midway between those of the film's equilibria with its two neighbouring solids. In rev-vdW-DF2's tests of this slab with Cl, CO and an adatom, a finer k-mesh than the energies' moved an energy of adsorption by up to 0.006 eV (0.5%), a wider cell (where the site was the same) by 0.01 eV (1.0%), and more held layers by 0.03 eV (2.5%), where the percentages are of those energies' mean size.", "method": "Plane-wave PAW DFT. rev-vdW-DF2 made the structures and vibrations, from starts that learned potentials proposed, and r²SCAN+rVV10, optB88-vdW and RPBE are single points on those structures. optB88-vdW is close kin to rev-vdW-DF2, so their agreement shows little, and RPBE has no dispersion, so it binds large fragments too weakly. A star marks what is adsorbed. Each fragment is alone in its cell on a clean face, where a film that grows is crowded and rough. Energies are electronic, with no zero-point energy unless they say so. The slab is Nb27Si60, with its lowest 45 atoms held, in a cell of 1.53 nm² by 22.5 Å, with a dipole correction. Its k-mesh is 2×2 shifted for structures and 3×3 shifted for energies, which are extrapolated from a Gaussian smearing of 0.2 eV. Each energy had a search for lower electronic states. rev-vdW-DF2's also tested for a magnet, and the other methods have spin only where it found one. Free molecules and solids were relaxed in rev-vdW-DF2 too, in cells and meshes of their own, and each method has one cutoff for them and the slab. Atoms count as bonded within 1.22 times the sum of their covalent radii plus 0.1 Å, and hollows of different stacking aren't told apart. Wavenumbers are with the slab held still, so by the reduced mass the stretch of a bond to one of its atoms is too low, by up to about half where that atom is much the lighter.", "search": "The learned potential PET-MAD relaxed 40 starts, which were made by docking it at random sites. It then tried 16 changes to the lowest. Another learned potential relaxed 96 more starts. DFT relaxed 5 of the proposed structures.", "known_errors": ["Against 9 binding energies of H, O and small molecules on Ru, Rh and Ir, derived from measurements, the mean absolute error was 0.33 eV (29% of the mean size) in rev-vdW-DF2, 0.49 (43%) in r²SCAN+rVV10, 0.33 (29%) in optB88-vdW and 0.29 (25%) in RPBE. In rev-vdW-DF2, all of them were too strong. RPBE's error is mostly that of NH₃ and two alkanes, which it binds too weakly or not at all. In rev-vdW-DF2, 7 differences between them of over 0.2 eV (0.61 on average) were 25% off, and 100% had the right sign. So rev-vdW-DF2 missed our pass mark (0.2 eV and 25%, with differences under 50% off and 85% right in sign). Trends between faces are barely tested. No measured case had a halogen, a precursor or a large ligand, or was on Mo or a compound.", "A random 75 early fragments were searched again, about three times as hard and from another seed. In rev-vdW-DF2 that found a state over 0.1 eV lower (3% of a mean formation energy) in 6 of them, by at most 0.8 eV. The larger ones among them had had about 50 to 65 starts on PET-MAD, where later ones have 112."], "first_starts_that_became_something_else_on_PET-MAD": {"SiH2* + Cl*": 4}, "formation_energy_eV": {"reaction": "SiH4(g) + HCl(g) → SiH2Cl* + 1.5 H2(g)", "rev-vdW-DF2": -1.79, "r²SCAN+rVV10": -1.85, "optB88-vdW": -1.6, "RPBE": -1.02, "range": "0.83 eV, 53% of their mean size (0.25 eV without RPBE)", "signs": "agree"}, "in_rev-vdW-DF2": {"bonded": "Si to 2 Nb and 2 Si; H to 1 Nb (×2)", "bonds_to_the_slab_Å": {"Si1–Si(s)": [2.48, 2.54], "Si1–Nb(s)": [2.6, 2.65], "H2–Nb(s)": [1.92], "H3–Nb(s)": [1.88]}, "own_bonds_Å": {"Si1–H2": 1.74, "Si1–H3": 1.73, "Si1–Cl4": 2.08}, "bader_charge_e": -0.55, "bader_charges_e": {"Si1": 1.2, "H2": -0.52, "H3": -0.51, "Cl4": -0.72}, "work_function_eV": {"clean": 4.98, "with_it": 5.07}, "d_band_centre_of_the_bonded_atoms_when_clean_eV": 0.6, "largest_move_of_a_slab_atom_Å": 0.15, "wavenumbers_cm-1": "73 83 178 222 272 521 553 578 987 1077 1395 1469", "poses_and_their_eV_above_it_on_the_structures_mesh": [["Si to 2 Nb and 2 Si; H to 1 Nb (×2)", 0.0], ["Si to 1 Nb and 1 Si; H to 1 Nb", 0.04], ["Si to 1 Nb and 1 Si; H to 1 Nb", 0.09], ["Si to 2 Nb and 1 Si; H to 1 Nb", 0.13], ["Si to 1 Nb and 1 Si; H to 1 Nb; Cl to 1 Nb", 0.33]], "structure_Å": "Si1 0.00 0.00 0.50; H2 0.63 -1.61 0.70; H3 -1.59 -0.67 0.44; Cl4 -0.19 0.33 2.55; Nb(s) -1.78 -0.46 -1.42; Nb(s) 1.23 -1.61 -1.13; Si(s) -0.87 2.10 -0.64; Si(s) 2.11 0.93 -0.40"}, "run_times": ["a search for a fragment's poses with the learned potential PET-MAD (91 atoms): 195 s on 16 vCPUs (AMD EPYC).", "relaxations with a learned potential, and not DFT (91 atoms): 11 s on one shared H100.", "rev-vdW-DF2 relaxation of a slab, 6 runs (87 to 91 atoms): 33 to 142 s each on 16 vCPUs (AMD EPYC).", "rev-vdW-DF2 single point on a slab, with a search for lower electronic states, 4 runs (87 to 91 atoms): 16 to 265 s each on 16 vCPUs (AMD EPYC).", "r²SCAN+rVV10 single point on a slab, with a search for lower electronic states, 2 runs (87 to 91 atoms): 126 to 165 s each on 16 vCPUs (AMD EPYC).", "optB88-vdW single point on a slab, with a search for lower electronic states, 2 runs (87 to 91 atoms): 36 to 72 s each on 16 vCPUs (AMD EPYC).", "RPBE single point on a slab, with a search for lower electronic states, 2 runs (87 to 91 atoms): 31 to 39 s each on 16 vCPUs (AMD EPYC).", "rev-vdW-DF2 force constants of an adsorbate by finite differences in the DFT code (91 atoms): 389 s on 16 vCPUs (AMD EPYC)."]}